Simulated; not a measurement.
{"formula": "Al4GeO8", "space_group": "C2/m", "property": "point defect", "of": {"defect": "Cr on Al's site", "site": ["Al", "4i", 0.4622, 0, 0.2856]}, "method": {"name": "HSE06 supercell at one k-point, with the atoms held where r²SCAN left them after a search in PBEsol, and corrected for its size", "program": "VASP 6.6.1, with our DFT code for the band gap and the permittivities, and pydefect 0.10.1 for the correction", "known_error": "Twelve levels of V to Ni in five semiconductors, none an oxide or halide, lay 0.2 eV too near the valence band on average and up to 0.75."}, "notes": ["Only the nearest neighbours are listed, so longer bonds may be left out.", "The remaining notes are on the crystal's structure and ground state.", "The gap in r²SCAN is typically 20 to 30% too narrow, by our tests."], "caution": "Some of these results are doubtful; see the notes after them.", "values": {"host_band_gap_eV": 5.95, "stable_charges": [2, 1, 0, -1], "transition_levels": [{"charges": "+2/+1", "above_valence_band_eV": 0.22, "below_conduction_band_eV": 5.73}, {"charges": "+1/0", "above_valence_band_eV": 2.38, "below_conduction_band_eV": 3.57}, {"charges": "0/-1", "above_valence_band_eV": 4.28, "below_conduction_band_eV": 1.66}]}, "structure": {"cell": {"a": 11.731, "b": 2.911, "c": 9.144, "beta": 124.61}, "sites": [["Al", "4i", 0.2396, 0, 0.6357], ["Al", "4i", 0.4622, 0, 0.2856], ["Ge", "2a", 0, 0, 0], ["O", "4i", 0.1072, 0, 0.69], ["O", "4i", 0.1651, 0, 0.2205], ["O", "4i", 0.3557, 0, 0.5403], ["O", "4i", 0.4386, 0, 0.0773]], "relaxed_in": "r²SCAN", "starting_structure": "a calculated one, made by putting other elements into a structure from the Materials Project or the Crystallography Open Database and relaxing it with the learned potential PET-OMat"}, "ground_state": {"method": "r²SCAN", "program": "our DFT code", "energy_above_hull_meV_per_atom": 16, "magnetic_order": "none"}, "notes_on_the_results": {"notes": ["Charges from +3 to −3 were calculated, in a supercell of 104 atoms whose images lie 10.8 Å apart. There, at one mean-value k-point, away from Γ, VASP relaxed 44 defect structures with PBEsol, and then, with r²SCAN, the best at each charge that the defect held. A relaxation stops, often at its first step in the second functional, once it is predicted to gain under 4 meV more in the first or 8 meV in the second, and that gain is counted. One that runs out of steps may have up to 50 meV left. The size correction (after Kumagai and Oba) uses a static permittivity of 7.5 to 9.0 by axis. Of two sites it is on the one that is lowest at a charge of +3, by 0.38 eV in PBEsol. Its other charges were started only there, and on another site its levels may differ.", "VASP then ran HSE06 on seven of the defect's structures and on the perfect cell, with the atoms held. Those are the states that were stable in r²SCAN or might become so, with any other spin that lay lowest in PBEsol but that neither of the two could hold, and the hybrid hasn't tested any other charge. The valence-band top is the perfect cell's highest level, moved by r²SCAN's step from its k-point to the true top, and the gap of 5.9 eV is HSE06's by our DFT code.", "As the Fermi level rises through the gap, the defect's charge goes from +2 to +1, then 0, then −1. (+2/+1) lies 0.22 eV above the valence-band top and 5.73 eV below the conduction-band bottom. (+1/0) lies 2.38 eV above the valence-band top and 3.57 eV below the conduction-band bottom. (0/−1) lies 4.28 eV above the valence-band top and 1.66 eV below the conduction-band bottom.", "Counting from the valence-band top, the study from r²SCAN's energies, in the same gap, has (+3/+2) at 0.07 eV; (+2/+1) at 0.77 eV; (+1/0) at 2.81 eV; (0/−1) at 4.60 eV.", "At a charge of +2, with one unpaired electron and 91% of the atoms' spin on one Cr, it has 4 O at 1.68 to 1.73 Å, where Al had 4 O at 1.74 to 1.80 Å. At a charge of +1, with two unpaired electrons and 96% of the atoms' spin on one Cr, it has 4 O at 1.75 to 1.79 Å, where Al had 4 O at 1.74 to 1.80 Å. At a charge of 0, with three unpaired electrons and 96% of the atoms' spin on one Cr, it has 4 O at 1.85 to 1.90 Å, where Al had 4 O at 1.74 to 1.80 Å. At a charge of −1, with four unpaired electrons and 96% of the atoms' spin on one Cr, it has 4 O at 1.91 to 2.00 Å, where Al had 4 O at 1.74 to 1.80 Å.", "In HSE06 some of the charge is in a band at a charge of −3, so that state is left out.", "At a charge of +2, HSE06 leaves a force of 1.0 eV/Å, net of any in the perfect cell, on an atom, so that state might gain up to some tenths of an eV by relaxing.", "At a charge of +1 at least one starting structure didn't settle, or rearranged the whole cell, and is left out. Where Cr has a partly filled d or f shell, its levels are less sure, since its structures and spins come from semilocal functionals, and a hybrid too can misplace such a shell. That near the valence-band top, and at so high a charge, (+2/+1) may not lie in the gap at all, given the error of the correction for the cell's size.", "In the study in r²SCAN, the last hole at a charge of +2 is bound hardly more deeply, if at all, than one that traps itself in the perfect crystal, which gains 0.87 eV with its self-interaction avoided. So it may belong or pass to the host, and that charge may not be stable. HSE06 often makes so wide a gap too narrow, by a few tenths of an eV or, in the widest, by over 2 eV, so levels may lie further from one edge or both than is given, and one just inside the true gap may be missed."]}, "run_times": {"this_property": ["Our DFT code, r²SCAN single point (13 atoms, 80 k-points): 5 s on 4 vCPUs (Intel Xeon).", "Our DFT code, HSE06 single point with band energies (13 atoms, 48 k-points, bands at 1 k-point): 23 s on 16 vCPUs (Intel Xeon).", "Our DFT code, r²SCAN single point with band energies (13 atoms, 144 k-points, bands at 4 k-points): 9 s on 4 vCPUs (Intel Xeon Platinum 8488C).", "Our DFT code, r²SCAN DFPT Γ-point phonons, permittivity and Born charges with their ground state (13 atoms, 80 k-points, further k-points of its own for the field's response): 13 s on 16 vCPUs (AMD EPYC).", "pydefect, finite-size charge corrections, 47 runs: 1 to 3 s each on 4 vCPUs, summing to 1.7 min.", "Its runs, timed or not, include those on the perfect crystal, and the semilocal search for the defect's structures."]}}